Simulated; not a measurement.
{"formula": "AuPuBr4", "space_group": "C2/c", "property": "relaxed structure and formation energy", "method": {"name": "r²SCAN+rVV10", "program": "dft", "known_error": "On compounds of Pa to Cm in our tests, with or without rVV10, it missed over 50 measured formation enthalpies by 0.07 to 0.08 eV per atom and 147 volumes by 2.2% on average."}, "notes": ["A learned potential took the relaxation's first steps, and DFT finished it. No distortion of lower symmetry was looked for, except any that an order of spins or orbitals brings, so the crystal may be unstable against one.", "The values with spin–orbit coupling rest on a further run, with no atom moved and the spins started along c. All the others leave it out. With Pa to Cm we haven't tested the coupling's effect on the formation energy against measurement, and it can differ much between functionals and between programs.", "The hull is built from a list of measured and predicted phases of these elements, in the same method. Most of those were relaxed by a learned potential and then loosely by DFT, which in a few left the potential's cell as it was.", "In our tests the cohesive energies of 22 transition metals missed by 0.4 eV per atom on average, and a compound carries its elements' errors in proportion.", "In our tests the cohesive energies of Th to Cm missed by up to 1 eV per atom.", "The density takes Pu's mass number as 244.", "A label such as Br1 counts that element's sites, in the structure's order.", "The formation energy is relative to fcc Au, distorted δ-Pu (not its usual form, antiferromagnetic in r²SCAN+rVV10, unlike the real metal) and solid Br₂.", "Our list of phases has no other structure of this formula, so none was compared.", "A partly filled 5f shell has several states in r²SCAN, and a calculation can end in one that is up to 0.1 eV per atom above the lowest, with another gap and another ranking of the magnetic orders.", "The moments on plutonium are the spins alone, without the orbital moment, which opposes the spin and is usually as large or larger. The real moments on plutonium, and their order, may be quite different, or they may vanish. With five 5f electrons plutonium's real moment is about 1 μB at most, and with six it is zero, so a larger spin here doesn't mean a larger real moment.", "Plutonium has no stable isotope, so this crystal is radioactive.", "Its gap is called direct or indirect in the zone of the magnetic cell, which is twice as large as the crystal's primitive cell and folds its bands. r²SCAN puts the filled 5f levels of plutonium too high and the empty ones too low, so the real gap may be much wider than r²SCAN's, as it was by 1.5 to 2 eV in our tests of three dioxides.", "With spin–orbit coupling a gap in r²SCAN+rVV10 is usually too narrow, so it needn't be nearer the real one than the gap without.", "r²SCAN+rVV10 can choose the wrong magnetic order, or give one to a crystal that really has none."], "caution": "Some of these results are doubtful; see the notes after them.", "structure": {"cell": {"a": 8.419, "b": 16.328, "c": 6.782, "beta": 120.51}, "sites": [["Au", "4e", 0, 0.0679, 0.25], ["Pu", "4e", 0, 0.6897, 0.25], ["Br", "8f", 0.2065, 0.4459, 0.7277], ["Br", "8f", 0.2422, 0.307, 0.2412]], "relaxed_in": "r²SCAN+rVV10", "before_relaxation": {"source": "a calculated one from the Alexandria database", "space_group": "C2/c", "cell": {"a": 8.309, "b": 19.287, "c": 7.215, "beta": 123.73}, "sites": [["Au", "4e", 0, 0.087, 0.25], ["Pu", "4e", 0, 0.6926, 0.25], ["Br", "8f", 0.1875, 0.4263, 0.7006], ["Br", "8f", 0.2444, 0.2973, 0.2271]]}}, "values": {"formation_energy_eV_per_atom": -1.224, "energy_above_hull_meV_per_atom": 105, "cohesive_energy_eV_per_atom": 3.46, "band_gap_eV": 1.02, "gap_is_direct": true, "least_direct_gap_eV": 1.02, "density_g_per_cm3": 6.29, "volume_Å3_per_atom": 33.47, "magnetic_order": "antiferromagnetic", "kind_of_order_is_decided_in_this_method": true, "net_moment_μB_per_formula_unit": 0.0, "formation_energy_with_spin_orbit_eV_per_atom": -1.19, "band_gap_with_spin_orbit_eV": 0.84, "dimensions_of_bonding": 2, "is_polar": false, "nearest_neighbours_Å": {"Au–Br": 2.41, "Pu–Br": 2.87}, "neighbours": {"Au": "2 Br at 2.41 Å (169° apart)", "Pu": "6 Br (4 at 2.87 and 2 at 2.89 Å) [PuBr₆ octahedron, angles 79 to 96°]", "Br1": "1 Au at 2.41 Å and 1 Pu at 2.87 Å", "Br2": "2 Pu at 2.87 and 2.89 Å (97° apart)"}, "lowest_mixture_of_other_formulas": [{"formula": "PuBr3", "space_group": "C2/m", "share_of_atoms": 0.667, "formation_energy_eV_per_atom": -1.936, "structure_is_from": "the Materials Project"}, {"formula": "AuBr3", "space_group": "P2_1/c", "share_of_atoms": 0.222, "formation_energy_eV_per_atom": -0.172, "structure_is_from": "the Materials Project"}, {"formula": "Au", "share_of_atoms": 0.111}], "energy_above_that_mixture_meV_per_atom": 105}, "notes_on_the_results": {"notes": ["Through its 6 Br, Pu shares edges with 2 Pu. That count leaves out Au.", "The strongest bonds, judged by their lengths, form layers, and the shortest contact between those is Au–Br at 3.71 Å.", "In its magnetic order, a distortion strains the crystal by up to 0.5% and shifts atoms by up to 0.05 Å, which is averaged out in the structure that is given."]}, "run_times": {"relaxation_and_ground_state": ["The learned potential PET-OMat, first guess at the structure, which DFT may not use (12 atoms): 8 s on 4 vCPUs (AMD EPYC).", "r²SCAN+rVV10 single point (12 atoms, 24 k-points, spin-polarised): 4.7 min on 4 vCPUs (Intel Xeon).", "r²SCAN+rVV10 single point, 19 runs (spin-polarised): from 19 s (24 atoms, 24 k-points, light settings) to 1.9 min (12 atoms, 128 k-points) on 16 vCPUs, summing to 18 min.", "r²SCAN+rVV10 single point (24 atoms, 60 k-points, spin-polarised): 9.8 min on 32 vCPUs (Intel Xeon).", "r²SCAN+rVV10 relaxation, 5 runs (spin-polarised): from 5.0 min (24 atoms, 48 k-points, 2 steps) to 35 min (24 atoms, 24 k-points, 18 steps) on 16 vCPUs (Intel Xeon), summing to 65 min.", "r²SCAN+rVV10 relaxation, 2 runs (24 atoms, spin-polarised): 10 min (48 k-points, 2 steps) and 42 min (24 k-points, 16 steps) on 32 vCPUs (Intel Xeon).", "r²SCAN+rVV10 single point with band energies, 3 runs (24 atoms, spin-polarised): from 97 s (48 k-points, bands at 69 k-points) to 4.7 min (48 k-points, bands at 75 k-points) on 16 vCPUs, summing to 8.3 min.", "r²SCAN+rVV10+SOC single point with band energies, 2 runs (24 atoms, 8 k-points): 7.5 min (bands at 12 k-points) and 2.2 h (with a search for the band edges over many further k-points) on 16 vCPUs.", "Together these used 94 vCPU-hours."]}}